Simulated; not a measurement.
{"formula": "BaNi2Si2", "space_group": "P4/nmm", "property": "orbital make-up of the electronic states", "method": {"name": "r²SCAN, with Löwdin's projections of the states", "program": "our DFT code", "known_error": "In our tests on 61 crystals, our DFT code and VASP agreed within 0.05 eV on a centre and 1 point on a share nine times in ten, but another choice of orbitals often changes a share by 10 to 60% of itself, and typically moves a centre by 0.1 eV, or by 0.3 for an early metal's d and 0.7 for a metal's p."}, "notes": ["Our DFT code projects the states on free atoms' orbitals, made orthogonal by Löwdin's method, and our own script averages over energy, so counts and shares are approximate.", "A shell's centre is the mean energy of the middle 80% of its filled states, over all its element's atoms, and its marks are the means around their 10% and 90% points. Its count includes its share of the bonds, so a formally empty shell has one too.", "Energies are from the Fermi level, and states are counted down to −12 eV, or −17 for Ba 5p and Si 3p. A shell may have gaps between its marks, so its centre is a mean and needn't be a level. Weight in a distant band can pull a mark far out, and the centre too.", "Densities of states are of both spins, and are converged to about 5%, except beside narrow peaks and in dips. Those at the Fermi level are averaged over about 0.1 eV, so beside a steep edge they take in its tail.", "The rest of the states lies in shells that aren't named, such as most elements' outer s, or in no orbital, as between the atoms. Most metals' empty p shells aren't projected on, so their neighbours' counts and shares take in part of that weight.", "The empty d shell of Ba is projected on for the shares, and not for the counts.", "The d shell of Ba is wide enough to take in part of the neighbours' states, so its weight at the Fermi level can be too high.", "These states are calculated without spin–orbit coupling, which would split Ba 5p."], "caution": "The crystal's structure or ground state is in some doubt; see the notes after the results.", "values": {"filled_shells": {"Ba 5p": {"electrons_per_atom": 6.0, "centre_eV": -13.42, "lower_mark_eV": -13.7, "upper_mark_eV": -12.5}, "Ni 3d": {"electrons_per_atom": 8.9, "centre_eV": -2.22, "lower_mark_eV": -3.6, "upper_mark_eV": -1.0}, "Si 3p": {"electrons_per_atom": 3.2, "centre_eV": -3.2, "lower_mark_eV": -6.8, "upper_mark_eV": -0.6}}, "states_at_the_fermi_level_per_eV_per_atom": 0.47, "mean_states_per_eV_per_atom_in_ranges_from_the_fermi_level": {"−1.5 to 0 eV": 0.67, "−0.3 to 0 eV": 0.52, "0 to 0.3 eV": 0.51, "0 to 1.5 eV": 0.43}, "shares_at_the_fermi_level_percent": {"Ni 3d": 37, "Si 3p": 35, "Ba 5d": 17, "the rest": 12}, "states_at_the_fermi_level_per_eV_per_atom_of_its_element": {"Ba 5d": 0.39, "Ni 3d": 0.43, "Si 3p": 0.4}}, "structure": {"origin_choice": 2, "cell": {"a": 4.059, "c": 11.651}, "sites": [["Ba", "2c", 0.25, 0.25, 0.2522], ["Ni", "2a", 0.75, 0.25, 0], ["Ni", "2c", 0.25, 0.25, 0.5889], ["Si", "2b", 0.75, 0.25, 0.5], ["Si", "2c", 0.25, 0.25, 0.9132]], "relaxed_in": "r²SCAN", "starting_structure": "a guess, made by putting other elements into a known structure and scaling its cell"}, "ground_state": {"method": "r²SCAN", "program": "our DFT code", "energy_above_hull_meV_per_atom": 144, "magnetic_order": "none"}, "notes_on_the_results": {"notes": ["Within 1.5 eV of the Fermi level the density of states, per eV and atom and averaged over about 0.1 eV, is highest (0.90) at −1.15 eV. Within 1.5 eV of the Fermi level it is lowest (0.30) at +1.45 eV.", "The remaining notes are on the crystal's structure and ground state.", "The crystal's relaxation moved far from the starting structure.", "The crystal lies 144 meV per atom above another structure of this formula, a measured one (COD 7221340) in space group Cmcm."]}, "run_times": {"this_property": ["Our DFT code, r²SCAN single point with density of states, 2 runs (10 atoms, 243 k-points, 1,536-point k-mesh for the density of states): 28 to 35 s each on 16 vCPUs (Intel Xeon).", "Of these, the runs added for the analysis of the shells (methods run: r²SCAN) used 9.3 vCPU-minutes.", "Of these, the runs added for the analysis of the Fermi level (methods run: r²SCAN) used 7.5 vCPU-minutes.", "A calculation may also rest on runs that weren't added for it."]}}